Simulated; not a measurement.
{"formula": "LaSn3S6", "space_group": "P2_1/m", "property": "surface energy and work function", "of": {"face": "(0 0 1)", "termination": "Sn, with S at 0.65 Å beneath it as cut"}, "method": {"name": "r²SCAN+rVV10 on a slab", "program": "dft", "known_error": "In our r²SCAN tests, work functions were 0.2 eV too low on average and up to 0.7 (37 faces of 16 crystals), and five elements' mean surface energies within 21% of measurement; compounds' are untested."}, "notes": ["The surface stress is rough: in our test on one face of a metal, it went from 0.8 to 1.9 N/m with the mesh and the thickness.", "The cut breaks 4.4 Sn–S (2.64 Å) bonds per nm², besides 8.9 Sn–S (3.25 Å) contacts, for the two new faces together.", "The slab is bare and stoichiometric. A learned potential (PET-OMat) chose its cut and starting positions, from which r²SCAN+rVV10 relaxed it. A reconstruction may have been missed, and no other thickness was tried.", "The values leave out spin–orbit coupling."], "caution": "Some of these results are doubtful; see the notes after them.", "structure": {"cell": {"a": 11.379, "b": 3.951, "c": 11.725, "beta": 114.98}, "sites": [["La", "2e", 0.1522, 0.25, 0.4169], ["Sn", "2e", 0.216, 0.25, 0.7701], ["Sn", "2e", 0.4737, 0.25, 0.3412], ["Sn", "2e", 0.8711, 0.25, 0.9883], ["S", "2e", 0.2397, 0.25, 0.1673], ["S", "2e", 0.4075, 0.25, 0.7073], ["S", "2e", 0.6491, 0.25, 0.5713], ["S", "2e", 0.6905, 0.25, 0.0732], ["S", "2e", 0.8801, 0.25, 0.4068], ["S", "2e", 0.9982, 0.25, 0.7707]], "relaxed_in": "r²SCAN+rVV10", "starting_structure": "a calculated one from the Alexandria database", "slab": {"atoms": 20, "thickness_A": 10.6, "surface_cell": {"a": 3.95, "b": 11.38, "gamma": 90.0}}}, "values": {"surface_energy_J_per_m2": 0.31, "work_function_eV": 5.13, "tensile_surface_stress_averaged_over_directions_N_per_m": 1.0, "outer_atoms_move_out_from_slab_middle_A": {"Sn": -0.46}}, "ground_state": {"method": "r²SCAN+rVV10", "program": "dft", "energy_above_hull_meV_per_atom": 89, "magnetic_order": "none"}, "notes_on_the_results": {"notes": ["Relaxing forms new Sn–S bonds of 2.59 Å in place of severed ones.", "The atoms of so soft a crystal can stay where the learned potential left them, with forces under the limit, so the outer atoms' moves are unsure."]}, "run_times": {"this_property": ["The learned potential PET-OMat, first guess at the structure, which DFT may not use (20 atoms): 13 s on 4 vCPUs (Intel Xeon).", "The learned potential PET-OMat, screening and relaxations of candidate slabs, 3 runs (at most 112 atoms): from 57 s (1 face) to 6.2 min (13 faces) on 16 vCPUs, summing to 8.6 min.", "r²SCAN+rVV10 relaxation in a fixed cell, 3 runs (cell with vacuum): from 45 s (20 atoms, 40 k-points, 7 steps) to 4.2 min (80 atoms, 15 k-points, 9 steps) on 16 vCPUs (Intel Xeon), summing to 8.8 min.", "r²SCAN+rVV10 single point, 6 runs: from 15 s (20 atoms, 70 k-points, cell with vacuum) to 3.1 min (80 atoms, 35 k-points, cell with vacuum) on 16 vCPUs, summing to 6.4 min.", "Together these used 6.3 vCPU-hours.", "These runs were for 3 cuts of its faces together."]}}